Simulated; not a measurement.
{"defect": "a vacancy of O", "place": "1.5 Å into the amorphous HfO₂ from interface 2, the N face, (000-1), of GaN under HfO₂", "stack": "HfO₂ on GaN(0001)", "series": ["the O vacancy in a stack of HfO₂ on GaN(0001), by its depth at interface 2, the N face, (000-1), of GaN under HfO₂"], "model": "The clean cell has 263 atoms and is 11.5 × 11.5 Å in the plane. It repeats 13 Å of GaN and 10 Å of amorphous HfO₂, with no vacuum. The cell is a periodic stack of 13 Å of GaN(0001), at its own r²SCAN lattice in the plane, and 10 Å of amorphous HfO₂, of about 9.7 g/cm³. The channel's two faces have 14 Ga–O, 12 N–Hf, 3 N–H and 1 Ga–H bonds. The film has just enough oxygen to close every shell. The learned potentials NEP89 and PET-MAD melted the film and cooled it over about 110 ps, with restraints that kept the faces' chosen bonds, the layers and a small dipole, and kept it from crystallising. It was chosen from several such quenches for a clean gap and a weak field in the channel, in r²SCAN. r²SCAN made and undid 12 defects in it, to let it settle, and relaxed its atoms and its period. A real interface has many local structures, and this is only one model.", "method": "Plane-wave PAW DFT in our DFT code, with waves that fade out about a cutoff of 510 eV and end at 561, the one k-point (¼, ¼, ¼) and 0.01 eV of Gaussian smearing. The meta-GGA r²SCAN and the screened hybrid HSE06 each relaxed all the atoms, at a fixed lattice. The learned potential PET-MAD, which knows no charge, relaxed 36 starts near this site and proposed 5 forms. Rough neutral single points, and then the relaxed states' orbitals, suggested which charges could be stable with the Fermi level between about -0.8 and 4.8 eV on HSE06's scale below. No charge past ±4 was tried, nor past ±2 in a cell that differs from the clean one only by an O atom or an added H. r²SCAN relaxed the likeliest forms, and some that were built by rule, with the charge +2, +1, 0, −1 or −2. In each charge that it held, it also relaxed any new form among the lowest two that another learned potential found from those forms and 32 or more distortions. That search had two rounds, whose starts and forms are counted together, repeats included. The second had more and other distortions, and handed up to twice as many forms to r²SCAN. HSE06 relaxed the lowest of them and further starts, with the charge +2, +1, 0, −1 or −2. Each charge's lowest state was then solved again, in every functional, with a free spin and a search for lower electronic states. A charge counts only if it stays at the defect. Its periodic images are removed by this study's own solution of Komsa and Pasquarello's model, with a Gaussian charge and a fitted dipole between layers of calculated permittivity, lined up at the far atoms. As a check, HSE06 relaxed each state again in a cell of twice the area, without that search. A layer's band edges are calculated apart, in the same functional on a k-mesh, and lined up by the potential at its inner atoms. They are the bulk material's, and lack a thin layer's confinement, though a monolayer's are those of the lone sheet. A crystal's have r²SCAN's shift from spin–orbit coupling, which nothing else has, and a glass's lie in the tails of its bands. No energy has vibrations or temperature.", "known_errors": "Against 10 measured levels of dangling bonds at Si and SiC under SiO₂, HSE06 was 0.58 eV off on average (28% of the gap). That failed our check, as it did no better between like cases than predicting no change. On Si its +1/0 levels were on average 0.31 eV too low (28%), and its 0/−1 levels 0.13 eV too high (12%). On SiC those of a C adatom over a second-layer C, which may not be the measured centre, were 2.01 eV too high (62%). On the hollow site, which was tried afterwards, its +1/0 level was 0.43 eV too low (13%), and its 0/−1 level 0.92 eV too high (28%). Against 46 measured levels of main-group defects in bulk crystals, placed in the middle of such stacks' channels, HSE06 gave a value for 43, and was 0.13 eV off on average (7% of the gap). That missed our marks, but beat predicting no change between like cases. Against 24 measured levels of transition metals placed likewise, HSE06 was 0.18 eV off on average (13% of the gap). That passed our check. Against 9 measured levels in insulators, which are less surely assigned, HSE06 gave a value for 7, and was 0.54 eV off on average (8% of the insulator's calculated gap), mostly too low. That missed our marks, but beat predicting no change between like cases. Against 36 measured valence offsets at insulators, HSE06 was 0.73 eV off on average (36% of their size), mostly too low. That missed our marks, but beat predicting no change between like cases. HSE06's isotropic hyperfine couplings were a median of 22% from 9 measured ones. That missed our marks, but beat predicting no change between like cases. This stack's HSE06 barrier for holes from GaN into amorphous HfO₂, at its (0001) face, is 0.45 eV (75%) over the median of 5 laboratories' measurements, which span 1.1 eV. This stack's HSE06 barrier for holes from GaN into amorphous HfO₂, at its (000-1) face, is 0.71 eV (51%) under one laboratory's measurement. A 4×4 k-mesh moved r²SCAN's formation energies of seven defects by up to 0.03 eV (about 1%) in a stack on Si that is 12 Å wide, and a Si vacancy's by 0.18 eV (about 5%) in one of 11 Å. The search for forms had one round unless the method says two, and it can miss a lower one, above all in a glass. After one round, a harder search put some charge over 0.1 eV lower in r²SCAN in 18 of 70 random defects, by 0.55 eV on average (19% of those formation energies) and up to 1.3. After two, a third round did so in 8 of 50 others, by 0.47 eV on average (23% of those formation energies) and up to 1.0. A state with fewer than two unpaired electrons had our DFT code's light search for lower electronic states, and its standard one lowered none of 180 such states. In 139 defects, VASP's r²SCAN levels on the same structures differed by 0.02 eV on average (0.8% of the first layer's HSE06 gap).", "notes": ["In r²SCAN charge +2 lies 6.08 eV lower, by its relaxation alone, once the defect has moved to a site nearby, which isn't counted here.", "In HSE06's charge +2 and 0 a neighbouring N has moved into the vacant site and left its own, which makes another defect. So a level between such a charge and another joins two different defects.", "No vacancy was annealed. An ionic glass can close up around an ionised one, so charge +2 may reach lower forms, which would raise its levels. In two bulk cells of amorphous IGZO, anneals gained 0.5 to 0.9 eV, though much of that may have been the glass's own ageing.", "The defect may have further levels in its own layer's wider gap, since a charge whose orbital lies in the bands of GaN can't be kept on it here.", "A level within about 1 eV of an edge of amorphous HfO₂ may be that of a carrier which the glass traps by itself, beside the defect.", "At a level outside the gap of GaN, one of the two charges would in time give its carrier to those bands. It stays at the defect here, since this thin cell's gap is wider or its own atoms hold it."], "conventions": "Edges, levels and orbitals count from each functional's own valence edge of GaN, where that layer comes nearest to the defect. A formation energy has the Fermi level there, and exchanges atoms with O₂ molecules. Atoms keep their numbers in the clean stack. The near atoms' places count from the defect's centre, with z across the layers. Each is at its periodic image nearest that, so a bond may cross the cell's edge. An IAO charge is an atom's charge in our DFT code's intrinsic atomic orbitals. A distortion includes any shift of whole layers against each other, which so small a cell can exaggerate.", "band_edges_eV": {"r²SCAN": {"GaN": {"valence": 0.0, "conduction": 2.36}, "amorphous HfO₂": {"valence": -0.57, "conduction": 3.88}}, "G₀W₀ from HSE06, in the bulk crystal, on HSE06's scale, with no like correction to the defect's levels": {"known_error": "G₀W₀'s edges aren't shown to be better than the hybrids'. It has no vertex terms or vibrations, its gap of Si is 1.41 eV, or 26% over the 1.12 measured at room temperature, and a start from r²SCAN made seven crystals' gaps 6 to 15% narrower.", "GaN": {"valence": -0.8, "conduction": 3.11}}}, "charge_transition_levels": [{"charges": "+2/+1", "against GaN": {"in the gap": ["HSE06", "HISS"], "under the valence edge": ["TASK", "r²SCAN"]}}, {"charges": "+1/0", "eV": {"r²SCAN": 1.56}, "against GaN": {"in the gap": ["HSE06", "HISS", "TASK", "r²SCAN"]}}, {"charges": "0/−1", "eV": {"r²SCAN": 3.37}, "against GaN": {"over the conduction edge": ["HSE06", "HISS", "TASK", "r²SCAN"]}}, {"charges": "−1/−2", "eV": {"r²SCAN": 3.28}, "against GaN": {"over the conduction edge": ["HSE06", "HISS", "TASK", "r²SCAN"]}}], "U = E(q+1) + E(q−1) − 2E(q), in eV, by q": {"0": {"r²SCAN": 1.81}, "−1": {"r²SCAN": -0.08}}, "charge_states": [{"charge": "+2"}, {"charge": "+1", "formation_energy_eV": {"r²SCAN": 4.48}, "higher_forms_without_the_electronic_search": {"r²SCAN": [{"eV_higher": 1.02, "new_bonds_angstrom": {"N9–Hf255": 2.06, "Hf214–O237": 2.46}, "broken_bonds_angstrom": {"N9–Ga22": 2.82, "N9–Ga23": 3.81, "N9–Ga27": 4.04}}]}}, {"charge": "0", "formation_energy_eV": {"r²SCAN": 6.03}, "higher_forms_without_the_electronic_search": {"r²SCAN": [{"eV_higher": 0.09, "net_spin_moment_mu_B": 0, "new_bonds_angstrom": {"N1–Hf250": 2.54, "N9–Hf255": 2.0, "N9–Hf260": 2.08, "Hf170–O254": 2.17, "Hf214–O237": 2.13}, "broken_bonds_angstrom": {"N9–Ga22": 2.89, "N9–Ga23": 3.67, "N9–Ga27": 3.97, "Hf214–O233": 3.05, "Hf214–O254": 2.93, "Hf250–O254": 3.7}}, {"eV_higher": 0.5, "net_spin_moment_mu_B": 0, "new_bonds_angstrom": {"Hf214–O237": 2.33}, "broken_bonds_angstrom": {"O240–Hf263": 3.04}}]}}, {"charge": "−1", "formation_energy_eV": {"r²SCAN": 9.4}, "higher_forms_without_the_electronic_search": {"r²SCAN": [{"eV_higher": 0.63, "new_bonds_angstrom": {"Hf170–O206": 2.14, "Hf170–O244": 2.09, "Hf170–O262": 2.47, "Hf181–O205": 2.48, "Hf184–O186": 2.47, "Hf214–O237": 2.23}, "broken_bonds_angstrom": {"N8–Hf170": 4.17, "N12–Hf170": 3.83, "Hf170–O251": 4.37, "Hf178–O186": 3.22, "O206–Hf226": 3.28, "O240–Hf263": 3.51}}]}}, {"charge": "−2", "formation_energy_eV": {"r²SCAN": 12.68}}], "agreement_of_the_functionals": {"formation_energies_of_one_sign": "5 of 5"}, "run_times": ["r²SCAN relaxation in our DFT code, 19 runs (262 to 263 atoms): 176 to 988 s each on 16 vCPUs (AMD EPYC, AMD EPYC 9755, Intel Xeon, Intel Xeon 6975P-C, Intel Xeon Platinum 8488C).", "search of the defect's forms with the learned potential PET-MAD, 2 runs (262 atoms): 399 to 620 s each on 16 vCPUs (AMD EPYC, Intel Xeon).", "r²SCAN single point with a search for lower states in our DFT code, 7 runs (262 to 263 atoms): 182 to 1,156 s each on 32 vCPUs (AMD EPYC, AMD EPYC 9755, Intel Xeon).", "r²SCAN rough single points on the proposed forms in our DFT code, 2 runs (262 atoms): 84 to 148 s each on 16 vCPUs (AMD EPYC).", "relaxations with a learned potential, and not DFT, 10 runs (262 atoms): 8 to 18 s each on one shared H100.", "HSE06 relaxation in our DFT code, 2 runs (263 to 526 atoms): 33 to 49 s each on one H200.", "HSE06 single point with a search for lower states in our DFT code (263 atoms): 1,140 s on 32 vCPUs (AMD EPYC).", "HSE06 relaxation in our DFT code, 6 runs (262 atoms): 330 to 1,848 s each on 32 vCPUs (AMD EPYC, Intel Xeon).", "HSE06 relaxation in our DFT code, 7 runs (262 to 525 atoms): 36 to 196 s each on one H100.", "HSE06 single point with a search for lower states in our DFT code, 10 runs (262 atoms): 60 to 215 s each on one H100.", "HISS single point with a search for lower states in our DFT code, 5 runs (262 atoms): 75 to 177 s each on one H100.", "HISS single point with a search for lower states in our DFT code (263 atoms): 1,463 s on 32 vCPUs (AMD EPYC).", "TASK single point with a search for lower states in our DFT code, 5 runs (262 atoms): 19 to 64 s each on one H100.", "TASK single point with a search for lower states in our DFT code (263 atoms): 170 s on 32 vCPUs (AMD EPYC).", "r²SCAN relaxation in our DFT code (263 atoms): 14 s on one H100."]}